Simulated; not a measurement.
{"formula": "C17H19IrOS", "space_group": "P-1", "property": "orbital make-up of the electronic states", "method": {"name": "r²SCAN+rVV10, with Löwdin's projections of the states", "program": "our DFT code", "known_error": "In our tests on 61 crystals, our DFT code and VASP agreed within 0.05 eV on a centre and 1 point on a share nine times in ten, but another choice of orbitals often changes a share by 10 to 60% of itself, and typically moves a centre by 0.1 eV, or by 0.3 for an early metal's d and 0.7 for a metal's p."}, "notes": ["Our DFT code projects the states on free atoms' orbitals, made orthogonal by Löwdin's method, and our own script averages over energy, so counts and shares are approximate.", "A shell's centre is the mean energy of the middle 80% of its filled states, over all its element's atoms, and its marks are the means around their 10% and 90% points. Its count includes its share of the bonds, so a formally empty shell has one too.", "Energies are from the valence-band top, and states are counted down to −12 eV. A shell may have gaps between its marks, so its centre is a mean and needn't be a level. Weight in a distant band can pull a mark far out, and the centre too.", "The shares of the highest filled and the lowest empty state are means over any states that are degenerate with them. Those within 0.3 eV can differ, since a flatter band nearby can outweigh that state.", "The rest of the states lies in shells that aren't named, such as most elements' outer s, or in no orbital, as between the atoms. Most metals' empty p shells aren't projected on, so their neighbours' counts and shares take in part of that weight.", "These states are calculated without spin–orbit coupling, which would split Ir 5d.", "The remaining notes are on the crystal's structure and ground state.", "In a crystal of molecules, the gap in r²SCAN+rVV10 was typically 35 to 45% narrower than by G₀W₀ in our tests."], "caution": "Some of these results are doubtful; see the notes after them.", "values": {"filled_shells": {"Ir 5d": {"electrons_per_atom": 7.5, "centre_eV": -2.42, "lower_mark_eV": -6.2, "upper_mark_eV": -0.4}, "H 1s": {"electrons_per_atom": 0.7, "centre_eV": -5.96, "lower_mark_eV": -10.1, "upper_mark_eV": -3.7}, "C 2p": {"electrons_per_atom": 2.9, "centre_eV": -5.59, "lower_mark_eV": -9.4, "upper_mark_eV": -2.1}, "O 2p": {"electrons_per_atom": 4.6, "centre_eV": -4.57, "lower_mark_eV": -7.6, "upper_mark_eV": -1.4}, "S 3p": {"electrons_per_atom": 4.2, "centre_eV": -3.64, "lower_mark_eV": -7.2, "upper_mark_eV": -0.9}}, "shares_within_0.3_eV_of_the_valence_band_top_percent": {"Ir 5d": 46, "C 2p": 32, "S 3p": 13, "H 1s": 4, "O 2p": 1, "the rest": 5}, "shares_within_0.3_eV_of_the_conduction_band_bottom_percent": {"C 2p": 67, "O 2p": 16, "Ir 5d": 8, "S 3p": 1, "H 1s": 1, "the rest": 6}, "shares_of_the_highest_filled_state_percent": {"Ir 5d": 45, "C 2p": 32, "S 3p": 13, "H 1s": 4, "O 2p": 2, "the rest": 5}, "shares_of_the_lowest_empty_state_percent": {"C 2p": 63, "O 2p": 16, "Ir 5d": 11, "H 1s": 2, "S 3p": 2, "the rest": 5}}, "structure": {"cell": {"a": 8.724, "b": 9.242, "c": 10.257, "alpha": 67.29, "beta": 77.24, "gamma": 73.31}, "sites": [["Ir", "2i", 0.11, 0.3155, 0.1156], ["H", "2i", 0.0781, 0.6219, 0.5433], ["H", "2i", 0.0967, 0.0016, 0.0364], ["H", "2i", 0.1068, 0.8166, 0.4418], ["H", "2i", 0.1514, 0.8317, 0.1872], ["H", "2i", 0.15, 1.045, 0.6954], ["H", "2i", 0.1832, 0.8706, 0.8472], ["H", "2i", 0.2242, 0.6938, 0.5818], ["H", "2i", 0.1938, 0.3841, 0.4066], ["H", "2i", 0.2602, 0.8585, 0.6763], ["H", "2i", 0.3003, 0.9289, 0.0672], ["H", "2i", 0.2874, 0.189, 0.5094], ["H", "2i", 0.3327, 0.3754, 0.5933], ["H", "2i", 0.3392, 0.5859, 0.1715], ["H", "2i", 0.3866, 0.2896, 0.3422], ["H", "2i", 0.3948, 0.5956, 0.3952], ["H", "2i", 0.4582, 0.3816, 0.0381], ["H", "2i", 0.4833, 0.0155, 0.1195], ["H", "2i", 0.4934, 0.9382, 0.3039], ["H", "2i", 0.4867, 0.8625, 0.796], ["C", "2i", 0.0043, 0.8823, 0.7276], ["C", "2i", 0.0194, 0.204, 0.3517], ["C", "2i", 0.0814, 0.3662, 0.7942], ["C", "2i", 0.1042, 0.7274, 0.5496], ["C", "2i", 0.1511, 0.0566, 0.2025], ["C", "2i", 0.1768, 0.949, 0.119], ["C", "2i", 0.1583, 0.915, 0.7369], ["C", "2i", 0.1914, 0.1991, 0.331], ["C", "2i", 0.2456, 0.3617, 0.8092], ["C", "2i", 0.2722, 0.1013, 0.2461], ["C", "2i", 0.2693, 0.2695, 0.4003], ["C", "2i", 0.2772, 0.3575, 0.9398], ["C", "2i", 0.3634, 0.3755, 0.6901], ["C", "2i", 0.4294, 0.3786, 0.9417], ["C", "2i", 0.4498, 0.0466, 0.2159], ["C", "2i", 0.4554, 0.6023, 0.1775], ["C", "2i", 0.4867, 0.6068, 0.3036], ["O", "2i", 0.0367, 0.3582, 0.6935], ["S", "2i", 0.0642, 0.6021, 0.0556]], "relaxed_in": "r²SCAN+rVV10", "starting_structure": "a measured one from the Crystallography Open Database"}, "ground_state": {"method": "r²SCAN+rVV10", "program": "our DFT code", "energy_above_hull_meV_per_atom": 151, "magnetic_order": "none"}, "notes_on_the_results": {"notes": ["What a shell has below the lowest energy that is counted, as in the 2s bands of N, O and F, is left out, so its count can be short. That limit may run through a band here, so the marks and centres of H 1s may depend on it."]}, "run_times": {"this_property": ["Our DFT code, r²SCAN+rVV10 single point with density of states (78 atoms, 3×3×3 k-mesh, 294-point k-mesh for the density of states): 3.7 min on 16 vCPUs (AMD EPYC)."]}}